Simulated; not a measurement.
{"material": "amorphous Ta₀.₉Al₀.₁O₁.₇₅N₀.₄₄ on Si", "family": "amorphous insulators on silicon, germanium and other cubic channels", "design": {"channel": "Si", "host": "Ta", "guest": "Al", "share": 0.1, "nitrogen": 0.2}, "what": "one periodic stack of amorphous Ta₀.₉Al₀.₁O₁.₇₅N₀.₄₄ and Si(001), with two interfaces", "formula": "Al4Ta33N19O76Si88", "method": "A stack is periodic, with two abrupt interfaces on Si(001), and has no native oxide, interlayer, hydrogen or fixed charge. The insulator has just enough extra anions to take the electrons of the faces' cut bonds. The insulator was melted and quenched between the faces by the learned potential PET-MAD, with every mass set to 25 u, under restraints that keep the channel whole, its back bonds free of anions, the anions apart and the film unpolarised. Then r²SCAN relaxed it for up to about eight steps at one k-point, with the channel's inner planes held, and lined up the two sides by the potentials at their atoms. The insulator's edges are medians over 6 cells of the glass alone, which PET-MAD quenched and r²SCAN relaxed. They are from PBE0 with 1/ε∞ of exact exchange, in one snapshot of PET-MAD's zero-point and 300 K vibrations. The channel's edges are HSE06's at r²SCAN's lattice, with the valence edge raised as spin–orbit coupling raises r²SCAN's. The code is our DFT code, but for the channel's lattice and spin–orbit shift and the glass's ε∞, which are VASP's.", "check_against_measurements": {"summary": "This method failed its check, against internal photoemission from one group on 12 channels and photoemission from seven groups on silicon. Between channels, a change in the insulator's conduction edge over the channel's valence edge was 0.68 eV off (root mean square), where 0.5 was allowed and predicting no change gives 0.70. A change of insulator was 0.69 eV off for electrons, against 0.64, and 0.87 for holes, against 0.92. Without silica, both were about twice as far off as predicting no change. Against internal photoemission, the conduction edges of insulators other than silica lay 0.5 eV too low on silicon, on average, and 0.5 eV too high on germanium. Barriers for holes were 0.7 eV too high on average, and Al₂O₃'s and HfO₂'s on silicon 0.9 to 2.3 eV too high. Nine of the alloy channels weren't compared, SiGe among them. The channel's gap, which the barrier for electrons subtracts, is unchecked, as are the density, the permittivity and the bonds.", "properties": {}}, "caveats": ["The potential feels no long-range field, and it sets where the ions near the interface end up, and so the interface's dipole. Melting eight pairs again in r²SCAN moved their mean barriers by up to 0.7 eV, and the standard errors leave that out.", "A stack has a gap if r²SCAN gives it over 0.3 eV at its one k-point. The others are averaged in, and the mean is unsound if they are the majority.", "By our own rule, a cell is partly crystallised if its cations' strongest Bragg peak is over half a perfect crystal's. Glassy ones have 0.15 to 0.4 of it, and some lie between.", "The hybrid's gaps of these glasses can miss those of real films by about 2 eV either way. Silica's is 9.9 eV against a measured 8.9 (Afanas'ev and Stesmans, 2000)."], "against_photoemission": "This very pair wasn't compared. In the check's Ta₂O₅ on Si, the barrier for holes is 0.53 eV above one group's measured value. Nitrogen moves the valence edge, and this design may miss by another amount.", "this_stack": {"electron_barrier_ev": 0.253, "hole_barrier_ev": 2.979, "r2scan_gap_at_one_k_point_ev": 0.605}, "mean_of_all_stacks": {"electron_barrier_ev": 0.437, "hole_barrier_ev": 2.794, "percent_with_a_gap": 80.0}, "partly_crystallised": false, "strongest_bragg_peak_of_the_cations": 0.205, "mean_atom_of_the_channel_faces": {"bonds_to_insulator_anions": 2.0, "bonds_to_insulator_cations": 0.0, "bonds_along_the_face": 0.0, "share_with_under_four_bonds": 0.0}, "largest_force_left_ev_angstrom": 0.082, "quench_ps": 13.8, "structure_from_learned_potential": {"lattice_angstrom": [[10.88, 0.0, 0.0], [0.0, 10.88, 0.0], [0.0, 0.0, 31.581]], "sites_fractional": [["Si", 0.9581, 0.99, 0.4341], ["Si", 0.2832, 0.2762, 0.4323], ["Si", 0.9736, 0.488, 0.4313], ["Si", 0.2606, 0.779, 0.4357], ["Si", 0.4671, 0.982, 0.4263], ["Si", 0.7618, 0.2798, 0.4347], ["Si", 0.4803, 0.4977, 0.4352], ["Si", 0.769, 0.7643, 0.43], ["Si", 0.127, 0.3781, 0.3914], ["Si", 0.3715, 0.1313, 0.3854], ["Si", 0.118, 0.8872, 0.393], ["Si", 0.3686, 0.6337, 0.3911], ["Si", 0.6207, 0.386, 0.3911], ["Si", 0.8638, 0.1329, 0.3888], ["Si", 0.6196, 0.8712, 0.3888], ["Si", 0.8758, 0.6278, 0.386], ["Si", 0.0018, 0.251, 0.3466], ["Si", 0.2453, 0.0011, 0.3454], ["Si", 0.005, 0.7546, 0.3459], ["Si", 0.2477, 0.5036, 0.3465], ["Si", 0.5048, 0.2541, 0.3454], ["Si", 0.745, 0.0009, 0.3455], ["Si", 0.4976, 0.7477, 0.3452], ["Si", 0.7488, 0.5009, 0.345], ["Si", 0.125, 0.125, 0.3014], ["Si", 0.375, 0.375, 0.3014], ["Si", 0.125, 0.625, 0.3014], ["Si", 0.375, 0.875, 0.3014], ["Si", 0.625, 0.125, 0.3014], ["Si", 0.875, 0.375, 0.3014], ["Si", 0.625, 0.625, 0.3014], ["Si", 0.875, 0.875, 0.3014], ["Si", 0.0, 0.0, 0.2584], ["Si", 0.25, 0.25, 0.2584], ["Si", 0.0, 0.5, 0.2584], ["Si", 0.25, 0.75, 0.2584], ["Si", 0.5, 0.0, 0.2584], ["Si", 0.75, 0.25, 0.2584], ["Si", 0.5, 0.5, 0.2584], ["Si", 0.75, 0.75, 0.2584], ["Si", 0.125, 0.375, 0.2153], ["Si", 0.375, 0.125, 0.2153], ["Si", 0.125, 0.875, 0.2153], ["Si", 0.375, 0.625, 0.2153], ["Si", 0.625, 0.375, 0.2153], ["Si", 0.875, 0.125, 0.2153], ["Si", 0.625, 0.875, 0.2153], ["Si", 0.875, 0.625, 0.2153], ["Si", 0.0, 0.25, 0.1722], ["Si", 0.25, 0.0, 0.1722], ["Si", 0.0, 0.75, 0.1722], ["Si", 0.25, 0.5, 0.1722], ["Si", 0.5, 0.25, 0.1722], ["Si", 0.75, 0.0, 0.1722], ["Si", 0.5, 0.75, 0.1722], ["Si", 0.75, 0.5, 0.1722], ["Si", 0.125, 0.125, 0.1292], ["Si", 0.375, 0.375, 0.1292], ["Si", 0.125, 0.625, 0.1292], ["Si", 0.375, 0.875, 0.1292], ["Si", 0.625, 0.125, 0.1292], ["Si", 0.875, 0.375, 0.1292], ["Si", 0.625, 0.625, 0.1292], ["Si", 0.875, 0.875, 0.1292], ["Si", 0.003, 0.9988, 0.0839], ["Si", 0.2549, 0.2461, 0.0857], ["Si", 0.0048, 0.4955, 0.0899], ["Si", 0.2516, 0.7523, 0.0851], ["Si", 0.5063, 0.9934, 0.0855], ["Si", 0.7515, 0.2469, 0.0851], ["Si", 0.5, 0.499, 0.0846], ["Si", 0.7494, 0.7505, 0.0859], ["Si", 0.1308, 0.3786, 0.0465], ["Si", 0.3825, 0.1202, 0.0433], ["Si", 0.1333, 0.8801, 0.0391], ["Si", 0.3785, 0.6278, 0.0418], ["Si", 0.6253, 0.3726, 0.0415], ["Si", 0.8785, 0.1234, 0.0405], ["Si", 0.6296, 0.869, 0.0391], ["Si", 0.8792, 0.6179, 0.0493], ["Si", 0.9863, 0.2816, 0.0043], ["Si", 0.2848, 0.9863, 0.9951], ["Si", 0.0221, 0.7183, 0.0077], ["Si", 0.2311, 0.521, 0.0016], ["Si", 0.5285, 0.219, 0.9999], ["Si", 0.7377, 0.013, 0.996], ["Si", 0.4821, 0.7647, 0.9952], ["Si", 0.7765, 0.4813, 0.004], ["O", 0.1951, 0.8434, 0.8306], ["O", 0.9912, 0.2886, 0.5099], ["O", 0.5466, 0.0101, 0.6287], ["O", 0.9916, 0.7017, 0.5472], ["Ta", 0.8043, 0.9663, 0.7817], ["O", 0.5155, 0.0399, 0.4708], ["Ta", 0.7683, 0.3603, 0.6416], ["O", 0.2671, 0.0706, 0.6394], ["N", 0.0409, 0.6479, 0.8148], ["O", 0.7312, 0.5418, 0.9589], ["Ta", 0.1653, 0.0389, 0.5899], ["O", 0.9731, 0.8881, 0.7803], ["O", 0.9186, 0.2894, 0.6059], ["O", 0.5273, 0.5675, 0.4777], ["O", 0.8471, 0.5451, 0.7937], ["O", 0.106, 0.3918, 0.7932], ["O", 0.2925, 0.974, 0.5536], ["O", 0.8037, 0.7458, 0.8965], ["O", 0.0269, 0.9416, 0.5705], ["Ta", 0.498, 0.7219, 0.7032], ["O", 0.142, 0.2981, 0.6503], ["O", 0.4633, 0.2432, 0.7829], ["N", 0.2312, 0.2164, 0.4778], ["N", 0.9002, 0.4804, 0.6503], ["N", 0.2706, 0.0591, 0.9464], ["O", 0.9332, 0.0901, 0.8052], ["O", 0.1316, 0.989, 0.7079], ["O", 0.8767, 0.3779, 0.9906], ["Ta", 0.3756, 0.1662, 0.9119], ["N", 0.1285, 0.562, 0.649], ["Ta", 0.0451, 0.4103, 0.62], ["O", 0.0733, 0.7601, 0.9065], ["Ta", 0.1941, 0.8324, 0.7037], ["N", 0.4857, 0.1378, 0.8639], ["O", 0.0213, 0.9854, 0.9523], ["Ta", 0.5002, 0.0991, 0.7531], ["O", 0.8105, 0.9579, 0.6197], ["O", 0.5072, 0.3115, 0.5408], ["O", 0.1833, 0.2457, 0.7314], ["O", 0.7823, 0.957, 0.9501], ["N", 0.6174, 0.8287, 0.6846], ["Ta", 0.6878, 0.9779, 0.6641], ["O", 0.8677, 0.8719, 0.4413], ["O", 0.1657, 0.1948, 0.5675], ["O", 0.2276, 0.6788, 0.5667], ["O", 0.6915, 0.2789, 0.8639], ["O", 0.5379, 0.9695, 0.7897], ["Ta", 0.1568, 0.3085, 0.5191], ["N", 0.3286, 0.6435, 0.8838], ["Ta", 0.4407, 0.956, 0.5195], ["Ta", 0.6459, 0.2051, 0.5384], ["Ta", 0.8987, 0.813, 0.5784], ["O", 0.3614, 0.8888, 0.4526], ["O", 0.39, 0.3795, 0.4428], ["Ta", 0.2884, 0.4706, 0.8963], ["O", 0.5147, 0.8604, 0.8739], ["N", 0.7348, 0.2243, 0.4855], ["Ta", 0.0937, 0.122, 0.9274], ["N", 0.0729, 0.2533, 0.9624], ["Ta", 0.4407, 0.1198, 0.6577], ["O", 0.7699, 0.7978, 0.7854], ["Ta", 0.9296, 0.7091, 0.7691], ["Ta", 0.6131, 0.6717, 0.5204], ["Ta", 0.0857, 0.9763, 0.8286], ["Ta", 0.8268, 0.1798, 0.8493], ["O", 0.9282, 0.7588, 0.9706], ["O", 0.9563, 0.9304, 0.8677], ["N", 0.4616, 0.269, 0.6331], ["Al", 0.8769, 0.1197, 0.61], ["O", 0.0149, 0.5538, 0.4755], ["Ta", 0.2687, 0.6286, 0.6208], ["O", 0.6899, 0.3127, 0.5855], ["Ta", 0.1607, 0.694, 0.8636], ["Ta", 0.9148, 0.8665, 0.9233], ["Ta", 0.9669, 0.6341, 0.6751], ["O", 0.1523, 0.0794, 0.8697], ["Ta", 0.1078, 0.1586, 0.6866], ["O", 0.1574, 0.096, 0.7903], ["N", 0.9612, 0.1933, 0.7224], ["O", 0.2876, 0.4745, 0.956], ["O", 0.0278, 0.0874, 0.6331], ["O", 0.0836, 0.4638, 0.5655], ["O", 0.3667, 0.0797, 0.717], ["O", 0.4318, 0.4055, 0.8628], ["O", 0.8657, 0.4894, 0.8764], ["N", 0.4979, 0.8005, 0.5281], ["O", 0.749, 0.7673, 0.5552], ["O", 0.726, 0.703, 0.474], ["Al", 0.4839, 0.7187, 0.8947], ["O", 0.9145, 0.3069, 0.8166], ["O", 0.3552, 0.8012, 0.7276], ["O", 0.9262, 0.1677, 0.8946], ["N", 0.0662, 0.7246, 0.7223], ["O", 0.8172, 0.1239, 0.5559], ["O", 0.9169, 0.7449, 0.6329], ["O", 0.7297, 0.0198, 0.8409], ["O", 0.3587, 0.4882, 0.6019], ["O", 0.7932, 0.9853, 0.7213], ["O", 0.2042, 0.722, 0.4796], ["O", 0.6326, 0.1178, 0.9862], ["Ta", 0.1284, 0.6098, 0.5187], ["O", 0.6261, 0.4621, 0.6398], ["Ta", 0.7476, 0.5882, 0.902], ["O", 0.4665, 0.2524, 0.9536], ["Ta", 0.0574, 0.2303, 0.7751], ["N", 0.7453, 0.3694, 0.7118], ["O", 0.969, 0.0507, 0.4805], ["O", 0.8662, 0.3875, 0.4411], ["O", 0.5536, 0.0589, 0.5486], ["N", 0.1288, 0.5022, 0.8741], ["Ta", 0.7746, 0.1956, 0.7175], ["Al", 0.5597, 0.9871, 0.847], ["Al", 0.8897, 0.1656, 0.5068], ["O", 0.3826, 0.875, 0.9874], ["O", 0.5876, 0.5518, 0.5615], ["O", 0.1227, 0.6195, 0.9894], ["O", 0.518, 0.7115, 0.9496], ["O", 0.5798, 0.5998, 0.7356], ["N", 0.7788, 0.1745, 0.656], ["N", 0.5938, 0.1144, 0.7014], ["Ta", 0.9959, 0.4801, 0.8313], ["O", 0.5961, 0.602, 0.8778], ["O", 0.6322, 0.4157, 0.7955], ["O", 0.2275, 0.4689, 0.5066], ["O", 0.2592, 0.2808, 0.8978], ["Ta", 0.5385, 0.3053, 0.8337], ["N", 0.8446, 0.6233, 0.7204], ["Ta", 0.5137, 0.4058, 0.595], ["Ta", 0.7198, 0.5022, 0.7515], ["O", 0.714, 0.1456, 0.7747], ["O", 0.2173, 0.8009, 0.6471], ["O", 0.4181, 0.6592, 0.6568]]}, "structure_after_r2scan": {"lattice_angstrom": [[10.88, 0.0, 0.0], [0.0, 10.88, 0.0], [0.0, 0.0, 31.581]], "sites_fractional": [["Si", 0.9605, 0.981, 0.4319], ["Si", 0.2807, 0.27, 0.4297], ["Si", 0.9712, 0.4832, 0.4293], ["Si", 0.2624, 0.7735, 0.4341], ["Si", 0.4677, 0.9798, 0.4252], ["Si", 0.7647, 0.2727, 0.4319], ["Si", 0.4792, 0.488, 0.432], ["Si", 0.7677, 0.7599, 0.4282], ["Si", 0.1254, 0.3746, 0.3908], ["Si", 0.3709, 0.1269, 0.3841], ["Si", 0.119, 0.8811, 0.392], ["Si", 0.3692, 0.6293, 0.3903], ["Si", 0.6214, 0.3791, 0.3897], ["Si", 0.8671, 0.1273, 0.3877], ["Si", 0.6192, 0.869, 0.3884], ["Si", 0.875, 0.6247, 0.3848], ["Si", 0.0011, 0.2492, 0.3457], ["Si", 0.2443, 0.998, 0.3445], ["Si", 0.0036, 0.7522, 0.3449], ["Si", 0.2462, 0.5013, 0.3459], ["Si", 0.5034, 0.2513, 0.3443], ["Si", 0.7444, 0.9991, 0.3449], ["Si", 0.4967, 0.7462, 0.3446], ["Si", 0.7475, 0.4981, 0.3442], ["Si", 0.125, 0.125, 0.3014], ["Si", 0.375, 0.375, 0.3014], ["Si", 0.125, 0.625, 0.3014], ["Si", 0.375, 0.875, 0.3014], ["Si", 0.625, 0.125, 0.3014], ["Si", 0.875, 0.375, 0.3014], ["Si", 0.625, 0.625, 0.3014], ["Si", 0.875, 0.875, 0.3014], ["Si", 0.0, 0.0, 0.2584], ["Si", 0.25, 0.25, 0.2584], ["Si", 0.0, 0.5, 0.2584], ["Si", 0.25, 0.75, 0.2584], ["Si", 0.5, 0.0, 0.2584], ["Si", 0.75, 0.25, 0.2584], ["Si", 0.5, 0.5, 0.2584], ["Si", 0.75, 0.75, 0.2584], ["Si", 0.125, 0.375, 0.2153], ["Si", 0.375, 0.125, 0.2153], ["Si", 0.125, 0.875, 0.2153], ["Si", 0.375, 0.625, 0.2153], ["Si", 0.625, 0.375, 0.2153], ["Si", 0.875, 0.125, 0.2153], ["Si", 0.625, 0.875, 0.2153], ["Si", 0.875, 0.625, 0.2153], ["Si", 0.0, 0.25, 0.1722], ["Si", 0.25, 0.0, 0.1722], ["Si", 0.0, 0.75, 0.1722], ["Si", 0.25, 0.5, 0.1722], ["Si", 0.5, 0.25, 0.1722], ["Si", 0.75, 0.0, 0.1722], ["Si", 0.5, 0.75, 0.1722], ["Si", 0.75, 0.5, 0.1722], ["Si", 0.125, 0.125, 0.1292], ["Si", 0.375, 0.375, 0.1292], ["Si", 0.125, 0.625, 0.1292], ["Si", 0.375, 0.875, 0.1292], ["Si", 0.625, 0.125, 0.1292], ["Si", 0.875, 0.375, 0.1292], ["Si", 0.625, 0.625, 0.1292], ["Si", 0.875, 0.875, 0.1292], ["Si", 0.0027, 0.9984, 0.0844], ["Si", 0.2544, 0.2474, 0.0859], ["Si", 0.0038, 0.4982, 0.0894], ["Si", 0.2512, 0.752, 0.0845], ["Si", 0.5062, 0.9939, 0.0851], ["Si", 0.749, 0.2484, 0.0858], ["Si", 0.5005, 0.4988, 0.0845], ["Si", 0.7497, 0.7505, 0.0855], ["Si", 0.1301, 0.3793, 0.0463], ["Si", 0.3836, 0.1242, 0.0431], ["Si", 0.1336, 0.8833, 0.0383], ["Si", 0.3776, 0.6248, 0.041], ["Si", 0.6275, 0.3754, 0.0406], ["Si", 0.8741, 0.1227, 0.0425], ["Si", 0.6281, 0.8672, 0.038], ["Si", 0.8809, 0.6219, 0.0474], ["Si", 0.9819, 0.2783, 0.0078], ["Si", 0.2897, 0.9878, 0.9956], ["Si", 0.0264, 0.7213, 0.0058], ["Si", 0.2292, 0.5196, 0.0007], ["Si", 0.5301, 0.2218, 0.9997], ["Si", 0.7354, 0.0158, 0.9971], ["Si", 0.479, 0.7619, 0.9946], ["Si", 0.7818, 0.4813, 0.0032], ["O", 0.1903, 0.8166, 0.817], ["O", 0.9909, 0.2781, 0.5066], ["O", 0.5347, 0.9677, 0.6249], ["O", 0.9932, 0.6818, 0.5472], ["Ta", 0.7946, 0.9357, 0.7771], ["O", 0.5136, 0.0376, 0.4702], ["Ta", 0.7657, 0.3361, 0.6373], ["O", 0.2612, 0.0463, 0.6367], ["N", 0.0358, 0.6206, 0.8109], ["O", 0.7381, 0.5442, 0.9581], ["Ta", 0.1621, 0.018, 0.5861], ["O", 0.9599, 0.8554, 0.7823], ["O", 0.9205, 0.2641, 0.6032], ["O", 0.5268, 0.553, 0.4755], ["O", 0.8464, 0.5173, 0.7896], ["O", 0.0943, 0.3717, 0.7892], ["O", 0.2929, 0.959, 0.5509], ["O", 0.8051, 0.7459, 0.8942], ["O", 0.0232, 0.9225, 0.5675], ["Ta", 0.4986, 0.687, 0.6992], ["O", 0.147, 0.2719, 0.6478], ["O", 0.4662, 0.2273, 0.7834], ["N", 0.2297, 0.2084, 0.4753], ["N", 0.8983, 0.4545, 0.6459], ["N", 0.2858, 0.0627, 0.9466], ["O", 0.9201, 0.0679, 0.7954], ["O", 0.1438, 0.9625, 0.7077], ["O", 0.8809, 0.3769, 0.9888], ["Ta", 0.3829, 0.167, 0.9116], ["N", 0.1253, 0.5348, 0.6473], ["Ta", 0.0469, 0.383, 0.6175], ["O", 0.0622, 0.7712, 0.8893], ["Ta", 0.1945, 0.802, 0.7041], ["N", 0.4884, 0.1195, 0.8634], ["O", 0.0362, 0.98, 0.9423], ["Ta", 0.502, 0.0879, 0.7499], ["O", 0.8071, 0.9349, 0.6153], ["O", 0.5089, 0.2919, 0.5361], ["O", 0.1772, 0.2243, 0.7296], ["O", 0.7867, 0.9625, 0.9509], ["N", 0.6199, 0.7935, 0.6817], ["Ta", 0.6777, 0.9449, 0.6595], ["O", 0.8667, 0.866, 0.4411], ["O", 0.1598, 0.1747, 0.5645], ["O", 0.2313, 0.6605, 0.5654], ["O", 0.703, 0.236, 0.8602], ["O", 0.5031, 0.9571, 0.7866], ["Ta", 0.1553, 0.2952, 0.5175], ["N", 0.3249, 0.6266, 0.8796], ["Ta", 0.4426, 0.9432, 0.5174], ["Ta", 0.6488, 0.1865, 0.534], ["Ta", 0.8953, 0.7919, 0.5768], ["O", 0.3631, 0.8839, 0.451], ["O", 0.388, 0.3717, 0.4409], ["Ta", 0.2848, 0.4597, 0.8947], ["O", 0.5061, 0.8408, 0.8696], ["N", 0.7379, 0.2092, 0.4818], ["Ta", 0.1096, 0.1317, 0.9235], ["N", 0.0641, 0.2225, 0.9677], ["Ta", 0.4405, 0.0936, 0.6523], ["O", 0.7577, 0.7669, 0.7762], ["Ta", 0.9209, 0.6794, 0.7655], ["Ta", 0.6117, 0.6552, 0.5174], ["Ta", 0.0827, 0.9533, 0.8284], ["Ta", 0.8446, 0.1438, 0.8477], ["O", 0.9438, 0.7593, 0.9648], ["O", 0.9287, 0.9623, 0.8646], ["N", 0.4674, 0.2373, 0.6245], ["Al", 0.8767, 0.094, 0.6067], ["O", 0.0126, 0.5493, 0.4738], ["Ta", 0.2673, 0.5997, 0.6183], ["O", 0.6947, 0.3, 0.5797], ["Ta", 0.158, 0.6798, 0.8547], ["Ta", 0.9137, 0.8741, 0.9217], ["Ta", 0.9646, 0.6073, 0.6719], ["O", 0.1697, 0.0192, 0.8708], ["Ta", 0.1186, 0.1304, 0.6831], ["O", 0.1453, 0.0825, 0.7935], ["N", 0.9613, 0.1635, 0.7157], ["O", 0.2785, 0.4661, 0.9543], ["O", 0.026, 0.0626, 0.6316], ["O", 0.0889, 0.4429, 0.5644], ["O", 0.3676, 0.0898, 0.7113], ["O", 0.4332, 0.3716, 0.8675], ["O", 0.8586, 0.4807, 0.8734], ["N", 0.4991, 0.7859, 0.5235], ["O", 0.7476, 0.7428, 0.5538], ["O", 0.7234, 0.6941, 0.4716], ["Al", 0.4797, 0.7037, 0.8938], ["O", 0.9062, 0.2793, 0.8121], ["O", 0.3578, 0.7649, 0.7249], ["O", 0.9631, 0.1859, 0.8869], ["N", 0.0569, 0.6993, 0.7203], ["O", 0.8196, 0.1057, 0.5522], ["O", 0.9133, 0.7217, 0.6312], ["O", 0.7155, 0.9891, 0.8316], ["O", 0.3544, 0.4585, 0.5984], ["O", 0.794, 0.9582, 0.7161], ["O", 0.2065, 0.7157, 0.4784], ["O", 0.6312, 0.1187, 0.9842], ["Ta", 0.1306, 0.5996, 0.5155], ["O", 0.6218, 0.4357, 0.637], ["Ta", 0.75, 0.5874, 0.9008], ["O", 0.4706, 0.2589, 0.9525], ["Ta", 0.0479, 0.2095, 0.7704], ["N", 0.7442, 0.3373, 0.708], ["O", 0.9782, 0.041, 0.4782], ["O", 0.8626, 0.3852, 0.4404], ["O", 0.5601, 0.0388, 0.5471], ["N", 0.126, 0.4854, 0.8711], ["Ta", 0.7765, 0.1618, 0.7109], ["Al", 0.5483, 0.9671, 0.8425], ["Al", 0.8923, 0.1522, 0.5036], ["O", 0.3807, 0.8727, 0.986], ["O", 0.5807, 0.5348, 0.5593], ["O", 0.1261, 0.6221, 0.9871], ["O", 0.5099, 0.7049, 0.9488], ["O", 0.5757, 0.5608, 0.7311], ["N", 0.7723, 0.1509, 0.6501], ["N", 0.5915, 0.0779, 0.6943], ["Ta", 0.9901, 0.4559, 0.8298], ["O", 0.5955, 0.5906, 0.8783], ["O", 0.6386, 0.3887, 0.7952], ["O", 0.2241, 0.458, 0.5033], ["O", 0.2413, 0.2581, 0.8965], ["Ta", 0.5444, 0.2797, 0.8347], ["N", 0.8404, 0.5894, 0.7164], ["Ta", 0.5145, 0.3857, 0.5898], ["Ta", 0.7171, 0.4693, 0.7482], ["O", 0.6915, 0.1134, 0.7651], ["O", 0.214, 0.7706, 0.6478], ["O", 0.4182, 0.6331, 0.6513]]}, "definitions": "The barrier for holes is the channel's valence edge less the insulator's, and that for electrons is the insulator's conduction edge less the channel's. By our own rule, the glass's valence edge passes over one filled level for every 20 anions, which in oxides usually puts it 0.2 to 0.7 eV under the highest, and with nitrogen can put it further. Its conduction edge passes over up to as many empty levels that are spread over fewer than ten atoms.", "run_times": ["r²SCAN and HSE06 on the channel's crystal in our DFT code (8 atoms): 26 s on 16 vCPUs (Intel Xeon).", "melt, quench and vibrations of the glass with PET-MAD, 6 runs (102 atoms): 2,300 to 2,448 s each on 4 vCPUs (AMD EPYC).", "r²SCAN relaxation of the glass in our DFT code, 6 runs (102 atoms): 252 to 1,337 s each on 16 vCPUs (AMD EPYC, Intel Xeon).", "levels of the glass in our DFT code, once with HSE06 and twice with dielectric-dependent PBE0, 6 runs (102 atoms): 304 to 1,390 s each on 16 vCPUs (AMD EPYC, Intel Xeon).", "melt and quench of the insulator on the channel with PET-MAD, 10 runs (220 atoms): 478 to 1,344 s each on 16 vCPUs (AMD EPYC, Intel Xeon).", "r²SCAN relaxation of the stack in our DFT code, 10 runs (220 atoms): 142 to 582 s each on 16 vCPUs (AMD EPYC, Intel Xeon)."]}